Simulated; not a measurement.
{"formula": "LaMgInTe3", "space_group": "Cmcm", "property": "band gap", "method": {"name": "HSE06, without phonons or spin–orbit coupling, but for the values that name the coupling", "program": "dft", "known_error": "In our tests on 150 semiconductors to which it gave 1 to 4 eV, HSE06 missed the measured gap by 0.3 eV on average, and was up to about 1 eV too narrow in ionic ones."}, "notes": ["HSE06's band edges were sought on its k-mesh, at points where the ground state's bands lie at or near their edges, and where its own levels pointed to a narrower gap. So a place that symmetry doesn't fix is usually taken from those bands, and is only rough.", "The change that spin–orbit coupling makes to the gap is from HSE06 made self-consistent with it.", "In our tests on 16 gaps under 4 eV, HSE06 with the coupling was 0.2 eV narrower than measured on average, and it can be 1 eV narrower in an ionic crystal.", "Coordinates of k are in the reciprocal axes of the conventional cell."], "structure": {"cell": {"a": 4.605, "b": 14.838, "c": 12.222}, "sites": [["La", "4a", 0, 0, 0], ["Mg", "4c", 0, 0.4668, 0.25], ["In", "4c", 0, 0.758, 0.25], ["Te", "4c", 0, 0.0789, 0.25], ["Te", "8f", 0, 0.3583, 0.0663]], "relaxed_in": "r²SCAN+rVV10", "starting_structure": "a calculated one from the Open Quantum Materials Database"}, "values": {"band_gap_eV": 1.71, "gap_type": "indirect", "valence_top_at": "near k = (0, 0.5, 0)", "conduction_bottom_at": "zone-boundary point k = (0, 1, 0)", "least_direct_gap_eV": 1.81, "least_direct_gap_at": "near k = (0, 0.82, 0)", "band_gap_with_spin_orbit_eV": 1.63, "least_direct_gap_with_spin_orbit_eV": 1.72}, "ground_state": {"method": "r²SCAN+rVV10", "program": "dft", "energy_above_hull_meV_per_atom": 130, "band_gap_eV": 1.5, "band_gap_with_spin_orbit_eV": 1.43, "magnetic_order": "none"}, "notes_on_the_results": {"notes": ["At their nearest, the two edges' k-points lie 0.21 Å⁻¹ apart."]}, "run_times": {"this_property": ["HSE06 single point with band energies (12 atoms, 48 k-points, bands at 3 k-points): 34 s on 32 vCPUs (AMD EPYC).", "HSE06 single point with band energies (12 atoms, 12 k-points, bands at 2 k-points): 15 s on 16 vCPUs (AMD EPYC).", "HSE06+SOC single point with band energies (12 atoms, 12 k-points, bands at 2 k-points): 72 s on 32 vCPUs (AMD EPYC).", "Together these used 61 vCPU-minutes."]}}